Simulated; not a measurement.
{"formula": "Tl5BiF8", "space_group": "R-3m", "property": "refractive index and optical absorption", "method": {"name": "r²SCAN by independent particles, moved to HSE06's gap, without excitons, local fields, phonons or spin–orbit coupling", "program": "dft", "known_error": "In our tests on 54 crystals with direct gaps over 1.2 eV, it missed the refractive index measured below the gap by 3% on average, while Abbe numbers were about a quarter too high, and absorption near the edge was often only half the measured."}, "notes": ["If p, d or f levels of Tl and Bi form a band edge, spin–orbit coupling mixes them, which can shrink the spread between polarisations.", "The onsets share the error of HSE06's gap. In our tests on ten halides of Tl or Pb, HSE06 without spin–orbit coupling missed the measured gap by 0.3 eV on average, either way.", "In our tests on five halides of Tl or Pb, HSE06's gap with the coupling was 0.4 to 1.0 eV narrower than the measured one.", "The remaining notes are on the crystal's structure and ground state.", "Without spin–orbit coupling, the gap in r²SCAN of a compound of Pb, Bi or Po can be far wider than the real one, as it is in PbTe and Bi₂Te₃.", "With spin–orbit coupling a gap in r²SCAN is usually too narrow, so it needn't be nearer the real one than the gap without."], "caution": "Some of these results are doubtful; see the notes after them.", "values": {"refractive_index_at_long_wavelengths": 1.79, "electronic_permittivity": 3.2, "refractive_index_at_589_nm": 1.84, "refractive_index_at_589_nm_by_polarisation": {"across c": 1.83, "along c": 1.84}, "birefringence_at_long_wavelengths": 0.011, "birefringence_at_589_nm": 0.01, "abbe_number": 22, "onset_of_direct_absorption_at_1_per_μm_eV": 4.38, "onset_above_band_gap_eV": 0.01, "onset_of_direct_absorption_at_10_per_μm_eV": 4.85, "direct_absorption_at_589_nm_per_μm": 0, "efficiency_of_an_ideal_solar_cell_0.5_μm_thick_by_direct_absorption_percent": 0.0}, "structure": {"cell": {"a": 7.82, "c": 19.325}, "sites": [["Tl", "6c", 0, 0, 0.3703], ["Tl", "9d", 0.5, 0, 0.5], ["Bi", "3a", 0, 0, 0], ["F", "6c", 0, 0, 0.2452], ["F", "18h", 0.1364, 0.8636, 0.0688]], "relaxed_in": "r²SCAN", "starting_structure": "a calculated one from the Alexandria database"}, "ground_state": {"method": "r²SCAN", "program": "dft", "energy_above_hull_meV_per_atom": 85, "magnetic_order": "none"}, "notes_on_the_results": {"notes": ["Every transition is moved up by 0.70 eV, which makes the least direct gap 4.37 eV, as in HSE06. That is also its band gap.", "The transition across r²SCAN's least direct gap, at Γ, is allowed: its Kane energy 2|p|²/m is 1.82 eV, as a mean over polarisations (2.7 across c and 0.00 along c). That is summed over the 2 transitions within about 0.03 eV of the lowest.", "Some polarisation reaches 1 per μm at 4.37 eV, and at 4.49 eV all of them do, a spread of 0.12 eV. By axis, it is first reached at 4.37 eV across c and 4.49 eV along c.", "Up to 11 eV, the mean ε₂, smoothed by 0.1 eV, has peaks of 4.3 at 5.8 eV, 3.1 at 8.0 eV and 3.3 at 9.0 eV.", "Spin–orbit coupling, which is left out, narrows the least direct gap by 0.38 eV, and may move the onsets by as much.", "The remaining notes are on the crystal's structure and ground state.", "The crystal's relaxation began in space group C2/m with 14 atoms in the primitive cell, and ended within 0.03 Å of the higher symmetry of space group R-3m."]}, "run_times": {"this_property": ["HSE06 single point with band energies (14 atoms, 16 k-points, bands at 3 k-points): 78 s on 16 vCPUs (Intel Xeon).", "r²SCAN single point with independent-particle optics (14 atoms, 48 k-points, 131 bands, k·p interpolation between the k-points): 2.5 min on 4 vCPUs (Intel Xeon).", "r²SCAN single point with independent-particle optics (14 atoms, 48 k-points, 1 k-point for the optics, 32 empty bands): 24 s on 4 vCPUs (Intel Xeon).", "Together these used 32 vCPU-minutes."]}}